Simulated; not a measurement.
{"formula": "Na2Te2O5", "space_group": "C2/c", "property": "point defect", "of": {"defect": "Pr on Na's site", "site": ["Na", "8f", 0.1709, 0.0068, 0.706]}, "method": {"name": "HSE06 supercell at one k-point, with the atoms held where r²SCAN left them after a search in PBEsol, and corrected for its size, with the 4f electrons of Pr held in the core, as many as Pr³⁺ has", "program": "VASP 6.6.1, with our DFT code for the band gap and the permittivities, and pydefect 0.10.1 for the correction", "known_error": "This sort of defect wasn't checked systematically, but donors' levels deeper than 0.1 eV were 0.3 eV from measured ones on average, and anion vacancies' 0.5 eV; any level at which the 4f shell of Pr gains or loses an electron is missing, and so is any charge that needs one."}, "notes": ["Charges from +2 to 0 were calculated, in a supercell of 72 atoms whose images lie 9.8 Å apart. There, at one mean-value k-point, away from Γ, VASP relaxed twelve defect structures with PBEsol, and then, with r²SCAN, the best at each charge that the defect held. A relaxation stops, often at its first step in the second functional, once it is predicted to gain under 4 meV more in the first or 8 meV in the second, and that gain is counted. One that runs out of steps may have up to 50 meV left. The size correction (after Kumagai and Oba) uses a static permittivity of 6 to 40 by axis. Of two sites it is on the one that is lowest at a charge of +2, by 0.18 eV in PBEsol. Its other charges were started only there, and on another site its levels may differ.", "Only the nearest neighbours are listed, so longer bonds may be left out.", "The remaining notes are on the crystal's structure and ground state.", "The gap in r²SCAN is typically 20 to 30% too narrow, by our tests."], "caution": "Some of these results are doubtful; see the notes after them.", "structure": {"cell": {"a": 23.513, "b": 4.894, "c": 9.741, "beta": 102.63}, "sites": [["Na", "8f", 0.0511, 0.0174, 0.4111], ["Na", "8f", 0.1709, 0.0068, 0.706], ["Te", "8f", 0.06, 0.4954, 0.1779], ["Te", "8f", 0.1896, 0.4114, 0.4537], ["O", "8f", 0.046, 0.47, 0.861], ["O", "8f", 0.0523, 0.1194, 0.1549], ["O", "8f", 0.1459, 0.4958, 0.248], ["O", "8f", 0.1475, 0.0989, 0.4621], ["O", "8f", 0.2469, 0.252, 0.3654]], "relaxed_in": "r²SCAN", "starting_structure": "a measured one from the Crystallography Open Database"}, "values": {"host_band_gap_eV": 4.09, "stable_charges": [2, 0], "further_charges_may_be_stable": true, "transition_levels": [{"charges": "+2/0", "above_valence_band_eV": 2.65, "below_conduction_band_eV": 1.44}]}, "ground_state": {"method": "r²SCAN", "program": "our DFT code", "energy_above_hull_meV_per_atom": 0, "magnetic_order": "none"}, "notes_on_the_results": {"notes": ["VASP then ran HSE06 on three of the defect's structures and on the perfect cell, with the atoms held. Those are the states that were stable in r²SCAN or might become so, and the hybrid hasn't tested any other charge. The valence-band top is the perfect cell's highest level, moved by r²SCAN's step from its k-point to the true top, and the gap of 4.1 eV is HSE06's by our DFT code. These values leave out spin–orbit coupling, which narrows the ground state's gap by 0.04 eV.", "As the Fermi level rises through the gap, the defect's charge goes from +2 to 0. (+2/0) lies 2.65 eV above the valence-band top and 1.44 eV below the conduction-band bottom. It takes more than one electron at once (negative U), and there the charge +1 lies 0.25 eV higher. No negative state was found to be stable in the gap.", "Counting from the valence-band top, the study from r²SCAN's energies, in the same gap, has (+2/0) at 2.56 eV.", "At a charge of +2, it has 7 O at 2.39 to 2.59 Å, where Na had 7 O at 2.36 to 2.79 Å. At a charge of 0, it has 7 O at 2.29 to 2.71 Å, where Na had 7 O at 2.36 to 2.79 Å, and lies 0.3 Å off the site.", "The 4f electrons of Pr are held in the core, so any band edge, level or trapping that they would bring is left out. No run was made at a negative charge, since the search stops where PBEsol shows no level of the defect's own for more electrons, so such a state isn't ruled out.", "HSE06 often makes so wide a gap too narrow, by a few tenths of an eV or, in the widest, by over 2 eV, so levels may lie further from one edge or both than is given, and one just inside the true gap may be missed."]}, "run_times": {"this_property": ["Our DFT code, r²SCAN single point (36 atoms, 25 k-points): 34 s on 4 vCPUs (Intel Xeon Platinum 8259CL).", "Our DFT code, HSE06 single point with band energies (36 atoms, 10 k-points, bands at 4 k-points): 4.7 min on 16 vCPUs (Intel Xeon).", "Our DFT code, r²SCAN single point with band energies (36 atoms, 36 k-points, bands at 4 k-points): 36 s on 4 vCPUs (Intel Xeon 6975P-C).", "Our DFT code, r²SCAN DFPT Γ-point phonons, permittivity and Born charges with their ground state (36 atoms, 25 k-points, further k-points of its own for the field's response): 8 s on one H100 GPU.", "pydefect, finite-size charge corrections, 11 runs: 2 to 3 s each on 4 vCPUs (AMD EPYC), summing to 25 s.", "Its runs, timed or not, include those on the perfect crystal, and the semilocal search for the defect's structures."]}}